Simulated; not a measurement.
{"formula": "CsPb2Br5", "space_group": "I4/mcm", "property": "the band gap as a Kohn–Sham gap plus an explicit derivative discontinuity", "method": {"name": "the GLLB-SC potential, starting from the crystal as relaxed in r²SCAN+rVV10", "program": "GPAW 26.7.0", "run_in": "GLLB-SC", "in_general": "Kuisma and colleagues' potential (2010) models exact exchange, and jumps when an electron is added. It runs self-consistently on the ground state's structure, in any antiferromagnetic order, without spin–orbit coupling. Against measured gaps (Tran and Blaha's list, 2017), at measured cells, ours err by 0.35 eV without bias for 29 common s–p semiconductors. They average 0.8 eV too high for 19 wide-gap insulators, and 0.9 too low for four copper(I) compounds. GPAW gives the levels and the discontinuity, and our own scripts find the band edges. Any check in JDFTx uses pseudopotentials from an atomic solver of our own, since it can't read GPAW's files."}, "structure": {"cell": {"a": 8.452, "c": 14.983}, "sites": [["Cs", "4a", 0, 0, 0.25], ["Pb", "8h", 0.1653, 0.6653, 0], ["Br", "4c", 0, 0, 0], ["Br", "16l", 0.1527, 0.6527, 0.3691]], "relaxed_in": "r²SCAN+rVV10", "starting_structure": "a calculated one from the Materials Project"}, "values": {"band_gap_in_GLLB-SC_in_eV": 5.08, "excess_of_the_least_direct_gap_over_the_band_gap_in_GLLB-SC_in_eV": 0.2}, "notes_on_the_results": {"notes": ["Band gap in GLLB-SC, by GPAW, on the structure that r²SCAN+rVV10 gave: 5.08 eV, indirect, from a point near k = (0.5, 0, 0) to the zone-boundary point k = (0, 0, 1). The least direct gap is 5.28 eV, at a point near k = (0.08, 0.08, 1). Here k is in the reciprocal axes of the conventional cell.", "The Kohn–Sham levels lie 3.63 eV apart, and the derivative discontinuity raises the empty ones by 1.45 eV.", "Band gap in r²SCAN+rVV10 itself, by our DFT code in the ground state: 3.40 eV, indirect, from a point near k = (0.53, 0, 0.02) to the zone-boundary point k = (0, 0, 1)."]}, "run_times": {"this_calculation": ["GPAW, GLLB-SC ground state and band-edge search (16 atoms, 16 k-points): 16 min on 16 vCPUs (AMD EPYC)."]}}